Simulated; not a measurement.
{"formula": "Mg3Si6P8", "space_group": "P4_332", "property": "orbital make-up of the electronic states", "method": {"name": "r²SCAN, with Löwdin's projections of the states", "program": "our DFT code", "known_error": "In our tests on 61 crystals, our DFT code and VASP agreed within 0.05 eV on a centre and 1 point on a share nine times in ten, but another choice of orbitals often changes a share by 10 to 60% of itself, and typically moves a centre by 0.1 eV, or by 0.3 for an early metal's d and 0.7 for a metal's p."}, "notes": ["Our DFT code projects the states on free atoms' orbitals, made orthogonal by Löwdin's method, and our own script averages over energy, so counts and shares are approximate.", "A shell's centre is the mean energy of the middle 80% of its filled states, over all its element's atoms, and its marks are the means around their 10% and 90% points. Its count includes its share of the bonds, so a formally empty shell has one too.", "Energies are from the valence-band top, and states are counted down to −17 eV. A shell may have gaps between its marks, so its centre is a mean and needn't be a level. Weight in a distant band can pull a mark far out, and the centre too.", "The shares of the highest filled and the lowest empty state are means over any states that are degenerate with them. Those within 0.3 eV can differ, since a flatter band nearby can outweigh that state.", "The rest of the states lies in shells that aren't named, such as most elements' outer s, or in no orbital, as between the atoms. Most metals' empty p shells aren't projected on, so their neighbours' counts and shares take in part of that weight.", "The remaining notes are on the crystal's structure and ground state.", "The gap in r²SCAN is typically 20 to 30% too narrow, by our tests."], "values": {"filled_shells": {"Si 3p": {"electrons_per_atom": 2.5, "centre_eV": null, "lower_mark_eV": null, "upper_mark_eV": -0.9}, "P 3p": {"electrons_per_atom": 4.0, "centre_eV": -2.37, "lower_mark_eV": -5.8, "upper_mark_eV": -0.4}}, "shares_within_0.3_eV_of_the_valence_band_top_percent": {"P 3p": 74, "Si 3p": 18, "the rest": 8}, "shares_within_0.3_eV_of_the_conduction_band_bottom_percent": {"Si 3p": 37, "P 3p": 27, "the rest": 36}, "shares_of_the_highest_filled_state_percent": {"P 3p": 74, "Si 3p": 19, "the rest": 7}, "shares_of_the_lowest_empty_state_percent": {"P 3p": 32, "Si 3p": 31, "the rest": 38}}, "structure": {"cell": {"a": 11.287}, "sites": [["Mg", "4a", 0.125, 0.125, 0.125], ["Mg", "8c", 0.4888, 0.4888, 0.4888], ["Si", "24e", 0.049, 0.3198, 0.4205], ["P", "8c", 0.3537, 0.3537, 0.3537], ["P", "24e", 0.1117, 0.1374, 0.3757]], "relaxed_in": "r²SCAN", "starting_structure": "a calculated one from the Open Quantum Materials Database"}, "ground_state": {"method": "r²SCAN", "program": "our DFT code", "energy_above_hull_meV_per_atom": 8, "magnetic_order": "none"}, "notes_on_the_results": {"notes": ["Part of Si 3p lies far down, among the s bands, which pull its lower mark down to −10.6 eV, and can pull its centre too, which comes out at −4.42 eV, so neither is given as a value."]}, "run_times": {"this_property": ["Our DFT code, r²SCAN single point with density of states (68 atoms, 3×3×3 k-mesh, 5×5×5 k-mesh for the density of states): 2.4 min on 16 vCPUs (AMD EPYC)."]}}